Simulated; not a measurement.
{"formula": "C19H16F4O", "space_group": "P-1", "property": "orbital make-up of the electronic states", "method": {"name": "r²SCAN+rVV10, with Löwdin's projections of the states", "program": "our DFT code", "known_error": "In our tests on 61 crystals, our DFT code and VASP agreed within 0.05 eV on a centre and 1 point on a share nine times in ten, but another choice of orbitals often changes a share by 10 to 60% of itself, and typically moves a centre by 0.1 eV, or by 0.3 for an early metal's d and 0.7 for a metal's p."}, "notes": ["Our DFT code projects the states on free atoms' orbitals, made orthogonal by Löwdin's method, and our own script averages over energy, so counts and shares are approximate.", "A shell's centre is the mean energy of the middle 80% of its filled states, over all its element's atoms, and its marks are the means around their 10% and 90% points. Its count includes its share of the bonds, so a formally empty shell has one too.", "Energies are from the valence-band top, and states are counted down to −12 eV. A shell may have gaps between its marks, so its centre is a mean and needn't be a level. Weight in a distant band can pull a mark far out, and the centre too.", "The shares of the highest filled and the lowest empty state are means over any states that are degenerate with them. Those within 0.3 eV can differ, since a flatter band nearby can outweigh that state.", "The rest of the states lies in shells that aren't named, such as most elements' outer s, or in no orbital, as between the atoms.", "The remaining notes are on the crystal's structure and ground state.", "In a crystal of molecules, the gap in r²SCAN+rVV10 was typically 35 to 45% narrower than by G₀W₀ in our tests."], "caution": "Some of these results are doubtful; see the notes after them.", "structure": {"cell": {"a": 8.32, "b": 10.146, "c": 10.323, "alpha": 64.17, "beta": 76.81, "gamma": 86.6}, "sites": [["C", "2i", 0.0181, 0.0318, 0.1479], ["C", "2i", 0.0125, 0.0611, 0.7], ["C", "2i", 0.0683, 0.8058, 0.3549], ["C", "2i", 0.0599, 0.8364, 0.903], ["C", "2i", 0.123, 0.019, 0.6011], ["C", "2i", 0.1386, 0.6927, 0.4064], ["C", "2i", 0.1661, 0.7943, 0.8036], ["C", "2i", 0.1895, 0.462, 0.6097], ["C", "2i", 0.1975, 0.8858, 0.6529], ["C", "2i", 0.2224, 0.5626, 0.4606], ["C", "2i", 0.2578, 0.4268, 0.0339], ["C", "2i", 0.2726, 0.3335, 0.6623], ["C", "2i", 0.2793, 0.2886, 0.1681], ["C", "2i", 0.3471, 0.526, 0.3664], ["C", "2i", 0.3956, 0.2975, 0.5671], ["C", "2i", 0.4047, 0.1863, 0.1327], ["C", "2i", 0.4154, 0.0511, 0.2738], ["C", "2i", 0.4307, 0.3992, 0.4178], ["C", "2i", 0.4712, 0.063, 0.7472], ["H", "2i", 0.036, 0.7653, 0.0205], ["H", "2i", 0.1031, -0.0005, 0.0715], ["H", "2i", 0.1468, 0.0916, 0.4841], ["H", "2i", 0.1598, 0.2285, 0.2247], ["H", "2i", 0.1656, 0.4945, 0.0664], ["H", "2i", 0.2243, 0.6903, 0.8433], ["H", "2i", 0.2168, 0.4006, 0.9542], ["H", "2i", 0.2806, 0.853, 0.576], ["H", "2i", 0.2919, 0.9987, 0.3288], ["H", "2i", 0.3168, 0.3185, 0.2471], ["H", "2i", 0.3428, 0.0218, 0.7936], ["H", "2i", 0.3739, 0.4921, 0.9773], ["H", "2i", 0.3673, 0.1546, 0.0545], ["H", "2i", 0.4562, 0.0841, 0.3496], ["H", "2i", 0.4739, 0.7563, 0.9224], ["H", "2i", 0.4895, 0.8927, 0.1848], ["O", "2i", 0.4864, 0.1796, 0.5988], ["F", "2i", 0.0726, 0.4888, 0.7064], ["F", "2i", 0.2306, 0.2441, 0.8073], ["F", "2i", 0.3893, 0.6178, 0.223], ["F", "2i", 0.4481, 0.6283, 0.6762]], "relaxed_in": "r²SCAN+rVV10", "starting_structure": "a measured one from the Crystallography Open Database"}, "values": {"filled_shells": {"C 2p": {"electrons_per_atom": 2.7, "centre_eV": -5.13, "lower_mark_eV": -9.8, "upper_mark_eV": -1.4}, "H 1s": {"electrons_per_atom": 0.7, "centre_eV": -5.26, "lower_mark_eV": -10.0, "upper_mark_eV": -2.5}, "O 2p": {"electrons_per_atom": 4.1, "centre_eV": -5.09, "lower_mark_eV": -8.8, "upper_mark_eV": -1.5}, "F 2p": {"electrons_per_atom": 5.2, "centre_eV": -6.75, "lower_mark_eV": -10.0, "upper_mark_eV": -4.1}}, "shares_within_0.3_eV_of_the_valence_band_top_percent": {"C 2p": 84, "O 2p": 10, "F 2p": 4, "H 1s": 1, "the rest": 1}, "shares_within_0.3_eV_of_the_conduction_band_bottom_percent": {"C 2p": 91, "O 2p": 3, "F 2p": 2, "H 1s": 1, "the rest": 3}, "shares_of_the_highest_filled_state_percent": {"C 2p": 90, "O 2p": 6, "F 2p": 3, "H 1s": 1, "the rest": 1}, "shares_of_the_lowest_empty_state_percent": {"C 2p": 91, "O 2p": 4, "F 2p": 2, "H 1s": 1, "the rest": 3}}, "ground_state": {"method": "r²SCAN+rVV10", "program": "our DFT code", "energy_above_hull_meV_per_atom": 277, "magnetic_order": "none"}, "notes_on_the_results": {"notes": ["What a shell has below the lowest energy that is counted, as in the 2s bands of N, O and F, is left out, so its count can be short. That limit may run through a band here, so the marks and centres of F 2p may depend on it.", "The remaining notes are on the crystal's structure and ground state.", "Its volume ends 7% smaller than in the measured structure from which it began. The calculation leaves out thermal and zero-point expansion."]}, "run_times": {"this_property": ["Our DFT code, r²SCAN+rVV10 single point with density of states (80 atoms, 3×3×3 k-mesh, 252-point k-mesh for the density of states): 2.4 min on 16 vCPUs (AMD EPYC)."]}}